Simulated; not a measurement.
{"material": "amorphous Ti₀.₇Sn₀.₃O₂ on 4H-SiC", "family": "amorphous insulators on GaN and silicon carbide", "design": {"channel": "4H-SiC", "host": "Ti", "guest": "Sn", "share": 0.3, "nitrogen": 0}, "what": "one periodic stack of amorphous Ti₀.₇Sn₀.₃O₂ and 4H-SiC(0001), with two interfaces", "formula": "Sn10Ti23C120H24O78Si120", "method": "Quenched from the melt with the learned potential PET-MAD, and partly relaxed in r²SCAN with the channel's inner planes held. The barriers use this stack's line-up, HSE06 edges for the channel, and dielectric-dependent PBE0 edges for the vibrating glass. The channel is two mirrored halves, whose backs are capped with hydrogen and face each other across a gap.", "check_against_measurements": {"summary": "Barriers for holes were compared with 18 photoemission values from three groups, mostly of simple oxides on GaN. A change of insulator within one group's values was 0.63 eV off, against 1.03 eV for predicting no change, but among the metal oxides alone it was hardly better than predicting no change. Barriers for electrons failed the same check (1.6 eV off, no better than no change), and oxynitrides, the interface's own dipole and the other properties are unchecked.", "properties": {"barrier for holes": {"bar": "missed, with an error in a change of 0.63 eV, where 0.5 was allowed and predicting no change gives 1.03", "least_change_taken_as_resolved": "0.65 eV"}}, "failed": {"barrier for electrons": "an error in a change of 1.63 eV, against a bar of 0.50 and 1.60 for predicting no change"}}, "known_limit": "Against 12 measured cases on GaN and SiC, ten of this method's conduction edges were within about 0.8 eV, as often high as low. MgO's was about 3 eV too low, and that of an oxide of Al and Ti 1.5 eV too high. So a change in the barrier for electrons between insulators was no better than predicting none.", "caveats": ["By our own rule, a cell is partly crystallised if its cations' strongest Bragg peak is over half a perfect crystal's. Glassy ones have 0.15 to 0.4 of it, and some lie between.", "The hybrid's gaps of these glasses can miss those of real films by about 2 eV either way. Silica's is 9.9 eV against a measured 8.9 (Afanas'ev and Stesmans, 2000), and MgO's barriers on GaN are 2.3 eV for holes and 0.1 for electrons, against a measured 1.2 and 2.8 (Supardan and colleagues, 2019)."], "quench_ps": 14.1, "partly_crystallised": false, "strongest_bragg_peak_of_the_cations": 0.217, "barriers_ev": {"electrons": 0.443, "holes": 1.196}, "r2scan_gap_at_one_k_point_ev": 0.013, "largest_force_left_ev_angstrom": 0.168, "structure_from_learned_potential": {"lattice_angstrom": [[9.228, 5.328, 0.0], [-9.228, 5.328, 0.0], [0.0, 0.0, 45.331]], "sites_fractional": [["Si", 0.9991, 0.5029, 0.6051], ["Si", 0.1646, 0.836, 0.6041], ["Si", 0.9968, 1.0, 0.6033], ["Si", 0.1619, 0.3294, 0.6072], ["Si", 0.3375, 0.6703, 0.6069], ["Si", 0.3324, 0.1698, 0.6034], ["Si", 0.5003, 0.4998, 0.6056], ["Si", 0.6676, 0.8395, 0.605], ["Si", 0.4977, 0.0022, 0.6045], ["Si", 0.6637, 0.3347, 0.6047], ["Si", 0.832, 0.6678, 0.6044], ["Si", 0.8281, 0.1698, 0.6055], ["C", 0.1691, 0.6696, 0.5916], ["C", 0.3313, 0.0012, 0.5904], ["C", 0.1645, 0.1674, 0.5904], ["C", 0.3308, 0.4994, 0.5927], ["C", 0.5, 0.836, 0.591], ["C", 0.499, 0.3352, 0.5898], ["C", 0.6657, 0.67, 0.5914], ["C", 0.8319, 0.0043, 0.5904], ["C", 0.6629, 0.1679, 0.5902], ["C", 0.8317, 0.5009, 0.5905], ["C", 0.9986, 0.8334, 0.5897], ["C", 0.9987, 0.3349, 0.5918], ["Si", 0.1674, 0.6671, 0.5497], ["Si", 0.333, 0.0, 0.549], ["Si", 0.1663, 0.1673, 0.5491], ["Si", 0.3324, 0.4996, 0.5503], ["Si", 0.5, 0.8336, 0.5494], ["Si", 0.5, 0.3339, 0.5489], ["Si", 0.6663, 0.6672, 0.5496], ["Si", 0.8327, 0.0008, 0.5491], ["Si", 0.666, 0.1668, 0.5491], ["Si", 0.8329, 0.4999, 0.5492], ["Si", 0.9997, 0.8331, 0.5488], ["Si", 0.9999, 0.3335, 0.5499], ["C", 0.1667, 0.5, 0.5352], ["C", 0.3333, 0.8333, 0.5352], ["C", 0.1667, 1.0, 0.5352], ["C", 0.3333, 0.3333, 0.5352], ["C", 0.5, 0.6667, 0.5352], ["C", 0.5, 0.1667, 0.5352], ["C", 0.6667, 0.5, 0.5352], ["C", 0.8333, 0.8333, 0.5352], ["C", 0.6667, 1.0, 0.5352], ["C", 0.8333, 0.3333, 0.5352], ["C", 0.0, 0.6667, 0.5352], ["C", 0.0, 0.1667, 0.5352], ["Si", 0.1667, 0.5, 0.4934], ["Si", 0.3333, 0.8333, 0.4934], ["Si", 0.1667, 1.0, 0.4934], ["Si", 0.3333, 0.3333, 0.4934], ["Si", 0.5, 0.6667, 0.4934], ["Si", 0.5, 0.1667, 0.4934], ["Si", 0.6667, 0.5, 0.4934], ["Si", 0.8333, 0.8333, 0.4934], ["Si", 0.6667, 1.0, 0.4934], ["Si", 0.8333, 0.3333, 0.4934], ["Si", 0.0, 0.6667, 0.4934], ["Si", 0.0, 0.1667, 0.4934], ["C", 0.1667, 0.6667, 0.4795], ["C", 0.3333, 0.0, 0.4795], ["C", 0.1667, 0.1667, 0.4795], ["C", 0.3333, 0.5, 0.4795], ["C", 0.5, 0.8333, 0.4795], ["C", 0.5, 0.3333, 0.4795], ["C", 0.6667, 0.6667, 0.4795], ["C", 0.8333, 0.0, 0.4795], ["C", 0.6667, 0.1667, 0.4795], ["C", 0.8333, 0.5, 0.4795], ["C", 0.0, 0.8333, 0.4795], ["C", 0.0, 0.3333, 0.4795], ["Si", 0.1667, 0.6667, 0.4379], ["Si", 0.3333, 0.0, 0.4379], ["Si", 0.1667, 0.1667, 0.4379], ["Si", 0.3333, 0.5, 0.4379], ["Si", 0.5, 0.8333, 0.4379], ["Si", 0.5, 0.3333, 0.4379], ["Si", 0.6667, 0.6667, 0.4379], ["Si", 0.8333, 0.0, 0.4379], ["Si", 0.6667, 0.1667, 0.4379], ["Si", 0.8333, 0.5, 0.4379], ["Si", 0.0, 0.8333, 0.4379], ["Si", 0.0, 0.3333, 0.4379], ["C", 1.0, 0.5, 0.4241], ["C", 0.1667, 0.8333, 0.4241], ["C", 0.0, 0.0, 0.4241], ["C", 0.1667, 0.3333, 0.4241], ["C", 0.3333, 0.6667, 0.4241], ["C", 0.3333, 0.1667, 0.4241], ["C", 0.5, 0.5, 0.4241], ["C", 0.6667, 0.8333, 0.4241], ["C", 0.5, 1.0, 0.4241], ["C", 0.6667, 0.3333, 0.4241], ["C", 0.8333, 0.6667, 0.4241], ["C", 0.8333, 0.1667, 0.4241], ["Si", 1.0, 0.5, 0.3824], ["Si", 0.1667, 0.8333, 0.3824], ["Si", 0.0, 0.0, 0.3824], ["Si", 0.1667, 0.3333, 0.3824], ["Si", 0.3333, 0.6667, 0.3824], ["Si", 0.3333, 0.1667, 0.3824], ["Si", 0.5, 0.5, 0.3824], ["Si", 0.6667, 0.8333, 0.3824], ["Si", 0.5, 1.0, 0.3824], ["Si", 0.6667, 0.3333, 0.3824], ["Si", 0.8333, 0.6667, 0.3824], ["Si", 0.8333, 0.1667, 0.3824], ["C", 0.1667, 0.6667, 0.3684], ["C", 0.3333, 0.0, 0.3684], ["C", 0.1667, 0.1667, 0.3684], ["C", 0.3333, 0.5, 0.3684], ["C", 0.5, 0.8333, 0.3684], ["C", 0.5, 0.3333, 0.3684], ["C", 0.6667, 0.6667, 0.3684], ["C", 0.8333, 0.0, 0.3684], ["C", 0.6667, 0.1667, 0.3684], ["C", 0.8333, 0.5, 0.3684], ["C", 0.0, 0.8333, 0.3684], ["C", 0.0, 0.3333, 0.3684], ["H", 0.1667, 0.6667, 0.3448], ["H", 0.3333, 0.0, 0.3448], ["H", 0.1667, 0.1667, 0.3448], ["H", 0.3333, 0.5, 0.3448], ["H", 0.5, 0.8333, 0.3448], ["H", 0.5, 0.3333, 0.3448], ["H", 0.6667, 0.6667, 0.3448], ["H", 0.8333, 0.0, 0.3448], ["H", 0.6667, 0.1667, 0.3448], ["H", 0.8333, 0.5, 0.3448], ["H", 0.0, 0.8333, 0.3448], ["H", 0.0, 0.3333, 0.3448], ["Si", 0.0002, 0.502, 0.0011], ["Si", 0.1691, 0.837, 0.9983], ["Si", 0.0015, 0.0059, 0.0004], ["Si", 0.1676, 0.3377, 0.0009], ["Si", 0.3344, 0.6711, 0.9994], ["Si", 0.3343, 0.1687, 0.0009], ["Si", 0.5004, 0.5009, 0.9999], ["Si", 0.6704, 0.8347, 0.9971], ["Si", 0.4962, 0.9988, 0.9975], ["Si", 0.6685, 0.3344, 0.0003], ["Si", 0.83, 0.665, 0.9985], ["Si", 0.8348, 0.1695, 0.0002], ["C", 0.1673, 0.6693, 0.0141], ["C", 0.3341, 0.0018, 0.0141], ["C", 0.1683, 0.1708, 0.0146], ["C", 0.3343, 0.5034, 0.0138], ["C", 0.503, 0.8357, 0.0124], ["C", 0.5022, 0.3348, 0.0143], ["C", 0.6668, 0.6688, 0.0136], ["C", 0.8327, 0.0016, 0.0137], ["C", 0.6652, 0.1655, 0.013], ["C", 0.8336, 0.5012, 0.0144], ["C", 0.9992, 0.835, 0.0122], ["C", 0.0002, 0.335, 0.0151], ["Si", 0.1669, 0.6674, 0.0552], ["Si", 0.3336, 1.0, 0.0551], ["Si", 0.1669, 0.1673, 0.0557], ["Si", 0.3336, 0.5009, 0.0553], ["Si", 0.5009, 0.8338, 0.0544], ["Si", 0.5007, 0.3336, 0.0555], ["Si", 0.6668, 0.6675, 0.0549], ["Si", 0.8326, 0.9997, 0.0551], ["Si", 0.6659, 0.1659, 0.0549], ["Si", 0.8333, 0.5005, 0.0555], ["Si", 0.9997, 0.8333, 0.0545], ["Si", 0.0, 0.3335, 0.0559], ["C", 0.1667, 0.5, 0.0693], ["C", 0.3333, 0.8333, 0.0693], ["C", 0.1667, 1.0, 0.0693], ["C", 0.3333, 0.3333, 0.0693], ["C", 0.5, 0.6667, 0.0693], ["C", 0.5, 0.1667, 0.0693], ["C", 0.6667, 0.5, 0.0693], ["C", 0.8333, 0.8333, 0.0693], ["C", 0.6667, 1.0, 0.0693], ["C", 0.8333, 0.3333, 0.0693], ["C", 0.0, 0.6667, 0.0693], ["C", 0.0, 0.1667, 0.0693], ["Si", 0.1667, 0.5, 0.1111], ["Si", 0.3333, 0.8333, 0.1111], ["Si", 0.1667, 1.0, 0.1111], ["Si", 0.3333, 0.3333, 0.1111], ["Si", 0.5, 0.6667, 0.1111], ["Si", 0.5, 0.1667, 0.1111], ["Si", 0.6667, 0.5, 0.1111], ["Si", 0.8333, 0.8333, 0.1111], ["Si", 0.6667, 1.0, 0.1111], ["Si", 0.8333, 0.3333, 0.1111], ["Si", 0.0, 0.6667, 0.1111], ["Si", 0.0, 0.1667, 0.1111], ["C", 0.1667, 0.6667, 0.125], ["C", 0.3333, 0.0, 0.125], ["C", 0.1667, 0.1667, 0.125], ["C", 0.3333, 0.5, 0.125], ["C", 0.5, 0.8333, 0.125], ["C", 0.5, 0.3333, 0.125], ["C", 0.6667, 0.6667, 0.125], ["C", 0.8333, 0.0, 0.125], ["C", 0.6667, 0.1667, 0.125], ["C", 0.8333, 0.5, 0.125], ["C", 0.0, 0.8333, 0.125], ["C", 0.0, 0.3333, 0.125], ["Si", 0.1667, 0.6667, 0.1666], ["Si", 0.3333, 0.0, 0.1666], ["Si", 0.1667, 0.1667, 0.1666], ["Si", 0.3333, 0.5, 0.1666], ["Si", 0.5, 0.8333, 0.1666], ["Si", 0.5, 0.3333, 0.1666], ["Si", 0.6667, 0.6667, 0.1666], ["Si", 0.8333, 0.0, 0.1666], ["Si", 0.6667, 0.1667, 0.1666], ["Si", 0.8333, 0.5, 0.1666], ["Si", 0.0, 0.8333, 0.1666], ["Si", 0.0, 0.3333, 0.1666], ["C", 1.0, 0.5, 0.1804], ["C", 0.1667, 0.8333, 0.1804], ["C", 0.0, 0.0, 0.1804], ["C", 0.1667, 0.3333, 0.1804], ["C", 0.3333, 0.6667, 0.1804], ["C", 0.3333, 0.1667, 0.1804], ["C", 0.5, 0.5, 0.1804], ["C", 0.6667, 0.8333, 0.1804], ["C", 0.5, 1.0, 0.1804], ["C", 0.6667, 0.3333, 0.1804], ["C", 0.8333, 0.6667, 0.1804], ["C", 0.8333, 0.1667, 0.1804], ["Si", 1.0, 0.5, 0.2222], ["Si", 0.1667, 0.8333, 0.2222], ["Si", 0.0, 0.0, 0.2222], ["Si", 0.1667, 0.3333, 0.2222], ["Si", 0.3333, 0.6667, 0.2222], ["Si", 0.3333, 0.1667, 0.2222], ["Si", 0.5, 0.5, 0.2222], ["Si", 0.6667, 0.8333, 0.2222], ["Si", 0.5, 1.0, 0.2222], ["Si", 0.6667, 0.3333, 0.2222], ["Si", 0.8333, 0.6667, 0.2222], ["Si", 0.8333, 0.1667, 0.2222], ["C", 0.1667, 0.6667, 0.2361], ["C", 0.3333, 0.0, 0.2361], ["C", 0.1667, 0.1667, 0.2361], ["C", 0.3333, 0.5, 0.2361], ["C", 0.5, 0.8333, 0.2361], ["C", 0.5, 0.3333, 0.2361], ["C", 0.6667, 0.6667, 0.2361], ["C", 0.8333, 0.0, 0.2361], ["C", 0.6667, 0.1667, 0.2361], ["C", 0.8333, 0.5, 0.2361], ["C", 0.0, 0.8333, 0.2361], ["C", 0.0, 0.3333, 0.2361], ["H", 0.1667, 0.6667, 0.2597], ["H", 0.3333, 0.0, 0.2597], ["H", 0.1667, 0.1667, 0.2597], ["H", 0.3333, 0.5, 0.2597], ["H", 0.5, 0.8333, 0.2597], ["H", 0.5, 0.3333, 0.2597], ["H", 0.6667, 0.6667, 0.2597], ["H", 0.8333, 0.0, 0.2597], ["H", 0.6667, 0.1667, 0.2597], ["H", 0.8333, 0.5, 0.2597], ["H", 0.0, 0.8333, 0.2597], ["H", 0.0, 0.3333, 0.2597], ["O", 0.0146, 0.0304, 0.7545], ["O", 0.582, 0.861, 0.8169], ["O", 0.0478, 0.8287, 0.806], ["O", 0.803, 0.3248, 0.6938], ["Ti", 0.7492, 0.8203, 0.9225], ["O", 0.9966, 0.4934, 0.9652], ["Ti", 0.6949, 0.6596, 0.7201], ["Ti", 0.3095, 0.8222, 0.7296], ["O", 0.6734, 0.8552, 0.6413], ["O", 0.948, 0.0466, 0.6931], ["O", 0.6792, 0.8858, 0.7601], ["Sn", 0.9942, 0.6673, 0.6652], ["O", 0.342, 0.3478, 0.6879], ["O", 0.3577, 0.6824, 0.6427], ["O", 0.8705, 0.1114, 0.8575], ["Ti", 0.6236, 0.9739, 0.7324], ["Ti", 0.929, 0.1468, 0.7676], ["O", 0.2628, 0.818, 0.8419], ["O", 0.08, 0.5032, 0.8659], ["Ti", 0.9605, 0.4114, 0.7171], ["O", 0.292, 0.5069, 0.9082], ["Ti", 0.1716, 0.9264, 0.8362], ["O", 0.123, 0.5748, 0.806], ["O", 0.6545, 0.6388, 0.9121], ["O", 0.7027, 0.1826, 0.913], ["O", 0.8877, 0.0133, 0.8031], ["Sn", 0.6425, 0.4849, 0.9379], ["O", 0.9313, 0.8437, 0.9164], ["O", 0.1718, 0.8866, 0.734], ["O", 0.2217, 0.6449, 0.7468], ["Ti", 0.8257, 0.3268, 0.9354], ["O", 0.4242, 0.8657, 0.8999], ["O", 0.3121, 0.0891, 0.8212], ["O", 0.4959, 0.4907, 0.9647], ["Ti", 0.1458, 0.2443, 0.6814], ["O", 0.7945, 0.1867, 0.7967], ["O", 0.1879, 0.0714, 0.6929], ["O", 0.6559, 0.3295, 0.6405], ["O", 0.9072, 0.4425, 0.7545], ["Sn", 0.5021, 0.8276, 0.671], ["O", 0.0012, 0.516, 0.6406], ["O", 0.6796, 0.338, 0.964], ["O", 0.6565, 0.8675, 0.8915], ["O", 0.9951, 0.3424, 0.9205], ["O", 0.0856, 0.3215, 0.7709], ["Ti", 0.3219, 0.1808, 0.9259], ["Sn", 0.3196, 0.0253, 0.6684], ["O", 0.1569, 0.6889, 0.9181], ["Ti", 0.051, 0.9405, 0.7207], ["O", 0.6807, 0.7819, 0.6929], ["Ti", 0.5111, 0.3753, 0.6723], ["Ti", 0.0094, 0.1741, 0.9403], ["O", 0.8241, 0.49, 0.9165], ["O", 0.3146, 0.856, 0.6875], ["O", 0.947, 0.8023, 0.6886], ["O", 0.511, 0.4907, 0.6408], ["Ti", 0.2398, 0.4823, 0.8707], ["O", 0.1604, 0.8438, 0.6409], ["Ti", 0.724, 0.0576, 0.8878], ["Sn", 0.4099, 0.2972, 0.8066], ["O", 0.8533, 0.4769, 0.8254], ["Ti", 0.6833, 0.1968, 0.6682], ["O", 0.3305, 0.1745, 0.9655], ["Sn", 0.9016, 0.8475, 0.7833], ["Sn", 0.1705, 0.5234, 0.9386], ["O", 0.3901, 0.6264, 0.8523], ["Ti", 0.1979, 0.5248, 0.7773], ["Ti", 0.0478, 0.132, 0.8758], ["O", 0.8693, 0.7597, 0.7425], ["O", 0.4674, 0.7894, 0.7151], ["O", 0.1573, 0.1926, 0.9135], ["O", 0.8399, 0.6747, 0.6402], ["O", 0.4802, 0.9874, 0.9619], ["O", 0.806, 0.1747, 0.6407], ["O", 0.0818, 0.3398, 0.7038], ["O", 0.1789, 0.2955, 0.8577], ["O", 0.1821, 0.8433, 0.9633], ["Ti", 0.5697, 0.7142, 0.7829], ["O", 0.0059, 0.0387, 0.9651], ["O", 0.8484, 0.1856, 0.9642], ["O", 0.0053, 0.7219, 0.8641], ["O", 0.4696, 0.977, 0.7478], ["O", 0.4919, 0.3203, 0.9141], ["O", 0.8168, 0.1506, 0.7385], ["O", 0.084, 0.0053, 0.8607], ["O", 0.9819, 0.988, 0.6385], ["Ti", 0.0354, 0.5983, 0.8392], ["O", 0.8127, 0.6463, 0.9632], ["O", 0.6121, 0.0439, 0.8542], ["O", 0.3343, 0.173, 0.6391], ["O", 0.2927, 0.0085, 0.9139], ["O", 0.6882, 0.8394, 0.9613], ["O", 0.5056, 0.1941, 0.6842], ["O", 0.6502, 0.5002, 0.697], ["O", 0.4887, 0.0008, 0.6409], ["O", 0.8859, 0.0625, 0.9111], ["O", 0.0305, 0.5887, 0.7008], ["Sn", 0.4464, 0.831, 0.8562], ["O", 0.3288, 0.676, 0.9634], ["Ti", 0.7459, 0.0389, 0.8232], ["Ti", 0.3355, 0.8818, 0.9324], ["Ti", 0.8532, 0.8964, 0.6697], ["O", 0.3789, 0.582, 0.7898], ["O", 0.7108, 0.6964, 0.7997], ["O", 0.579, 0.301, 0.7861], ["O", 0.5644, 0.6085, 0.7476], ["Sn", 0.7817, 0.3671, 0.789], ["Sn", 0.9814, 0.6967, 0.9074], ["O", 0.1594, 0.3449, 0.9646], ["O", 0.6404, 0.0258, 0.6895], ["O", 0.1461, 0.3051, 0.6427]]}, "structure_after_r2scan": {"lattice_angstrom": [[9.228, 5.328, 0.0], [-9.228, 5.328, 0.0], [0.0, 0.0, 45.331]], "sites_fractional": [["Si", 0.0009, 0.5029, 0.6052], ["Si", 0.1674, 0.8362, 0.6042], ["Si", 0.9984, 0.9984, 0.6035], ["Si", 0.1654, 0.33, 0.6071], ["Si", 0.3363, 0.6682, 0.6058], ["Si", 0.334, 0.1684, 0.604], ["Si", 0.5026, 0.4994, 0.6056], ["Si", 0.6691, 0.8368, 0.606], ["Si", 0.4997, 0.0018, 0.604], ["Si", 0.6669, 0.3344, 0.6053], ["Si", 0.8338, 0.6671, 0.6044], ["Si", 0.8306, 0.1691, 0.6057], ["C", 0.1686, 0.6684, 0.5911], ["C", 0.3328, 0.0006, 0.5904], ["C", 0.1657, 0.1659, 0.5907], ["C", 0.3322, 0.4979, 0.5923], ["C", 0.5015, 0.8346, 0.5911], ["C", 0.5001, 0.3332, 0.5902], ["C", 0.6666, 0.6687, 0.5914], ["C", 0.8321, 0.0021, 0.5909], ["C", 0.6647, 0.1673, 0.5903], ["C", 0.8324, 0.4995, 0.5905], ["C", 0.9999, 0.8321, 0.5898], ["C", 0.0002, 0.334, 0.5921], ["Si", 0.1674, 0.6673, 0.5495], ["Si", 0.3334, 0.0003, 0.549], ["Si", 0.1669, 0.1673, 0.5493], ["Si", 0.3331, 0.4996, 0.5501], ["Si", 0.5009, 0.8339, 0.5495], ["Si", 0.5006, 0.3338, 0.5492], ["Si", 0.667, 0.6675, 0.5496], ["Si", 0.833, 0.0007, 0.5494], ["Si", 0.6667, 0.1673, 0.5492], ["Si", 0.8333, 0.5, 0.5493], ["Si", 0.0004, 0.8332, 0.5488], ["Si", 0.0006, 0.3337, 0.55], ["C", 0.1667, 0.5, 0.5352], ["C", 0.3333, 0.8333, 0.5352], ["C", 0.1667, 1.0, 0.5352], ["C", 0.3333, 0.3333, 0.5352], ["C", 0.5, 0.6667, 0.5352], ["C", 0.5, 0.1667, 0.5352], ["C", 0.6667, 0.5, 0.5352], ["C", 0.8333, 0.8333, 0.5352], ["C", 0.6667, 1.0, 0.5352], ["C", 0.8333, 0.3333, 0.5352], ["C", 0.0, 0.6667, 0.5352], ["C", 0.0, 0.1667, 0.5352], ["Si", 0.1667, 0.5, 0.4934], ["Si", 0.3333, 0.8333, 0.4934], ["Si", 0.1667, 1.0, 0.4934], ["Si", 0.3333, 0.3333, 0.4934], ["Si", 0.5, 0.6667, 0.4934], ["Si", 0.5, 0.1667, 0.4934], ["Si", 0.6667, 0.5, 0.4934], ["Si", 0.8333, 0.8333, 0.4934], ["Si", 0.6667, 1.0, 0.4934], ["Si", 0.8333, 0.3333, 0.4934], ["Si", 0.0, 0.6667, 0.4934], ["Si", 0.0, 0.1667, 0.4934], ["C", 0.1667, 0.6667, 0.4795], ["C", 0.3333, 0.0, 0.4795], ["C", 0.1667, 0.1667, 0.4795], ["C", 0.3333, 0.5, 0.4795], ["C", 0.5, 0.8333, 0.4795], ["C", 0.5, 0.3333, 0.4795], ["C", 0.6667, 0.6667, 0.4795], ["C", 0.8333, 0.0, 0.4795], ["C", 0.6667, 0.1667, 0.4795], ["C", 0.8333, 0.5, 0.4795], ["C", 0.0, 0.8333, 0.4795], ["C", 0.0, 0.3333, 0.4795], ["Si", 0.1667, 0.6667, 0.4379], ["Si", 0.3333, 0.0, 0.4379], ["Si", 0.1667, 0.1667, 0.4379], ["Si", 0.3333, 0.5, 0.4379], ["Si", 0.5, 0.8333, 0.4379], ["Si", 0.5, 0.3333, 0.4379], ["Si", 0.6667, 0.6667, 0.4379], ["Si", 0.8333, 0.0, 0.4379], ["Si", 0.6667, 0.1667, 0.4379], ["Si", 0.8333, 0.5, 0.4379], ["Si", 0.0, 0.8333, 0.4379], ["Si", 0.0, 0.3333, 0.4379], ["C", 1.0, 0.5, 0.4241], ["C", 0.1667, 0.8333, 0.4241], ["C", 0.0, 0.0, 0.4241], ["C", 0.1667, 0.3333, 0.4241], ["C", 0.3333, 0.6667, 0.4241], ["C", 0.3333, 0.1667, 0.4241], ["C", 0.5, 0.5, 0.4241], ["C", 0.6667, 0.8333, 0.4241], ["C", 0.5, 1.0, 0.4241], ["C", 0.6667, 0.3333, 0.4241], ["C", 0.8333, 0.6667, 0.4241], ["C", 0.8333, 0.1667, 0.4241], ["Si", 1.0, 0.5, 0.3824], ["Si", 0.1667, 0.8333, 0.3824], ["Si", 0.0, 0.0, 0.3824], ["Si", 0.1667, 0.3333, 0.3824], ["Si", 0.3333, 0.6667, 0.3824], ["Si", 0.3333, 0.1667, 0.3824], ["Si", 0.5, 0.5, 0.3824], ["Si", 0.6667, 0.8333, 0.3824], ["Si", 0.5, 1.0, 0.3824], ["Si", 0.6667, 0.3333, 0.3824], ["Si", 0.8333, 0.6667, 0.3824], ["Si", 0.8333, 0.1667, 0.3824], ["C", 0.1667, 0.6667, 0.3684], ["C", 0.3333, 0.0, 0.3684], ["C", 0.1667, 0.1667, 0.3684], ["C", 0.3333, 0.5, 0.3684], ["C", 0.5, 0.8333, 0.3684], ["C", 0.5, 0.3333, 0.3684], ["C", 0.6667, 0.6667, 0.3684], ["C", 0.8333, 0.0, 0.3684], ["C", 0.6667, 0.1667, 0.3684], ["C", 0.8333, 0.5, 0.3684], ["C", 0.0, 0.8333, 0.3684], ["C", 0.0, 0.3333, 0.3684], ["H", 0.1667, 0.6667, 0.3448], ["H", 0.3333, 0.0, 0.3448], ["H", 0.1667, 0.1667, 0.3448], ["H", 0.3333, 0.5, 0.3448], ["H", 0.5, 0.8333, 0.3448], ["H", 0.5, 0.3333, 0.3448], ["H", 0.6667, 0.6667, 0.3448], ["H", 0.8333, 0.0, 0.3448], ["H", 0.6667, 0.1667, 0.3448], ["H", 0.8333, 0.5, 0.3448], ["H", 0.0, 0.8333, 0.3448], ["H", 0.0, 0.3333, 0.3448], ["Si", 0.9999, 0.4994, 0.0005], ["Si", 0.1689, 0.8345, 0.9982], ["Si", 0.0015, 0.0034, 0.0002], ["Si", 0.1671, 0.3349, 0.0006], ["Si", 0.3337, 0.6682, 0.999], ["Si", 0.3344, 0.1666, 0.0007], ["Si", 0.5001, 0.4984, 0.9997], ["Si", 0.6712, 0.8329, 0.9967], ["Si", 0.497, 0.9971, 0.9976], ["Si", 0.6684, 0.3316, 0.0002], ["Si", 0.8302, 0.663, 0.9982], ["Si", 0.8347, 0.167, 1.0], ["C", 0.166, 0.6659, 0.0139], ["C", 0.333, 0.9987, 0.0141], ["C", 0.1677, 0.1679, 0.0144], ["C", 0.3333, 0.5006, 0.0135], ["C", 0.502, 0.8321, 0.0123], ["C", 0.5016, 0.3318, 0.0142], ["C", 0.6654, 0.6658, 0.0136], ["C", 0.832, 0.9987, 0.0136], ["C", 0.6648, 0.1626, 0.013], ["C", 0.8328, 0.4986, 0.0141], ["C", 0.998, 0.8319, 0.0122], ["C", 0.9993, 0.3321, 0.0148], ["Si", 0.167, 0.6671, 0.0551], ["Si", 0.3339, 0.0, 0.0551], ["Si", 0.1672, 0.1674, 0.0556], ["Si", 0.3338, 0.5008, 0.0552], ["Si", 0.5012, 0.8336, 0.0544], ["Si", 0.501, 0.3335, 0.0554], ["Si", 0.6671, 0.6675, 0.0549], ["Si", 0.8329, 0.9997, 0.055], ["Si", 0.6662, 0.1659, 0.0549], ["Si", 0.8337, 0.5005, 0.0554], ["Si", 0.9999, 0.8331, 0.0545], ["Si", 0.0002, 0.3335, 0.0557], ["C", 0.1667, 0.5, 0.0693], ["C", 0.3333, 0.8333, 0.0693], ["C", 0.1667, 1.0, 0.0693], ["C", 0.3333, 0.3333, 0.0693], ["C", 0.5, 0.6667, 0.0693], ["C", 0.5, 0.1667, 0.0693], ["C", 0.6667, 0.5, 0.0693], ["C", 0.8333, 0.8333, 0.0693], ["C", 0.6667, 1.0, 0.0693], ["C", 0.8333, 0.3333, 0.0693], ["C", 0.0, 0.6667, 0.0693], ["C", 0.0, 0.1667, 0.0693], ["Si", 0.1667, 0.5, 0.1111], ["Si", 0.3333, 0.8333, 0.1111], ["Si", 0.1667, 1.0, 0.1111], ["Si", 0.3333, 0.3333, 0.1111], ["Si", 0.5, 0.6667, 0.1111], ["Si", 0.5, 0.1667, 0.1111], ["Si", 0.6667, 0.5, 0.1111], ["Si", 0.8333, 0.8333, 0.1111], ["Si", 0.6667, 1.0, 0.1111], ["Si", 0.8333, 0.3333, 0.1111], ["Si", 0.0, 0.6667, 0.1111], ["Si", 0.0, 0.1667, 0.1111], ["C", 0.1667, 0.6667, 0.125], ["C", 0.3333, 0.0, 0.125], ["C", 0.1667, 0.1667, 0.125], ["C", 0.3333, 0.5, 0.125], ["C", 0.5, 0.8333, 0.125], ["C", 0.5, 0.3333, 0.125], ["C", 0.6667, 0.6667, 0.125], ["C", 0.8333, 0.0, 0.125], ["C", 0.6667, 0.1667, 0.125], ["C", 0.8333, 0.5, 0.125], ["C", 0.0, 0.8333, 0.125], ["C", 0.0, 0.3333, 0.125], ["Si", 0.1667, 0.6667, 0.1666], ["Si", 0.3333, 0.0, 0.1666], ["Si", 0.1667, 0.1667, 0.1666], ["Si", 0.3333, 0.5, 0.1666], ["Si", 0.5, 0.8333, 0.1666], ["Si", 0.5, 0.3333, 0.1666], ["Si", 0.6667, 0.6667, 0.1666], ["Si", 0.8333, 0.0, 0.1666], ["Si", 0.6667, 0.1667, 0.1666], ["Si", 0.8333, 0.5, 0.1666], ["Si", 0.0, 0.8333, 0.1666], ["Si", 0.0, 0.3333, 0.1666], ["C", 1.0, 0.5, 0.1804], ["C", 0.1667, 0.8333, 0.1804], ["C", 0.0, 0.0, 0.1804], ["C", 0.1667, 0.3333, 0.1804], ["C", 0.3333, 0.6667, 0.1804], ["C", 0.3333, 0.1667, 0.1804], ["C", 0.5, 0.5, 0.1804], ["C", 0.6667, 0.8333, 0.1804], ["C", 0.5, 1.0, 0.1804], ["C", 0.6667, 0.3333, 0.1804], ["C", 0.8333, 0.6667, 0.1804], ["C", 0.8333, 0.1667, 0.1804], ["Si", 1.0, 0.5, 0.2222], ["Si", 0.1667, 0.8333, 0.2222], ["Si", 0.0, 0.0, 0.2222], ["Si", 0.1667, 0.3333, 0.2222], ["Si", 0.3333, 0.6667, 0.2222], ["Si", 0.3333, 0.1667, 0.2222], ["Si", 0.5, 0.5, 0.2222], ["Si", 0.6667, 0.8333, 0.2222], ["Si", 0.5, 1.0, 0.2222], ["Si", 0.6667, 0.3333, 0.2222], ["Si", 0.8333, 0.6667, 0.2222], ["Si", 0.8333, 0.1667, 0.2222], ["C", 0.1667, 0.6667, 0.2361], ["C", 0.3333, 0.0, 0.2361], ["C", 0.1667, 0.1667, 0.2361], ["C", 0.3333, 0.5, 0.2361], ["C", 0.5, 0.8333, 0.2361], ["C", 0.5, 0.3333, 0.2361], ["C", 0.6667, 0.6667, 0.2361], ["C", 0.8333, 0.0, 0.2361], ["C", 0.6667, 0.1667, 0.2361], ["C", 0.8333, 0.5, 0.2361], ["C", 0.0, 0.8333, 0.2361], ["C", 0.0, 0.3333, 0.2361], ["H", 0.1667, 0.6667, 0.2597], ["H", 0.3333, 0.0, 0.2597], ["H", 0.1667, 0.1667, 0.2597], ["H", 0.3333, 0.5, 0.2597], ["H", 0.5, 0.8333, 0.2597], ["H", 0.5, 0.3333, 0.2597], ["H", 0.6667, 0.6667, 0.2597], ["H", 0.8333, 0.0, 0.2597], ["H", 0.6667, 0.1667, 0.2597], ["H", 0.8333, 0.5, 0.2597], ["H", 0.0, 0.8333, 0.2597], ["H", 0.0, 0.3333, 0.2597], ["O", 0.0302, 0.9982, 0.7561], ["O", 0.596, 0.8268, 0.8181], ["O", 0.0526, 0.7824, 0.8073], ["O", 0.8325, 0.3234, 0.6946], ["Ti", 0.7489, 0.8105, 0.9222], ["O", 0.9952, 0.4866, 0.9646], ["Ti", 0.7096, 0.6518, 0.7232], ["Ti", 0.324, 0.7862, 0.7275], ["O", 0.6716, 0.8458, 0.6428], ["O", 0.9724, 0.0755, 0.6898], ["O", 0.6833, 0.8329, 0.7603], ["Sn", 0.9977, 0.6718, 0.6639], ["O", 0.3612, 0.3419, 0.6882], ["O", 0.3489, 0.6767, 0.6414], ["O", 0.882, 0.0859, 0.8566], ["Ti", 0.6455, 0.9228, 0.729], ["Ti", 0.9414, 0.1131, 0.7684], ["O", 0.2904, 0.8246, 0.8447], ["O", 0.0745, 0.4812, 0.8619], ["Ti", 1.0, 0.434, 0.7157], ["O", 0.2819, 0.4923, 0.9073], ["Ti", 0.1934, 0.9144, 0.8332], ["O", 0.1338, 0.565, 0.804], ["O", 0.6468, 0.6292, 0.9121], ["O", 0.7069, 0.1731, 0.9108], ["O", 0.8963, 0.976, 0.8033], ["Sn", 0.6415, 0.4785, 0.9381], ["O", 0.9284, 0.8301, 0.913], ["O", 0.1969, 0.8637, 0.7365], ["O", 0.2178, 0.5987, 0.7427], ["Ti", 0.8211, 0.3138, 0.935], ["O", 0.424, 0.8433, 0.9028], ["O", 0.3108, 0.065, 0.8117], ["O", 0.4949, 0.4855, 0.9645], ["Ti", 0.1643, 0.2518, 0.6812], ["O", 0.8047, 0.1507, 0.7956], ["O", 0.2028, 0.0636, 0.6972], ["O", 0.6626, 0.3286, 0.6412], ["O", 0.9297, 0.4149, 0.7537], ["Sn", 0.4946, 0.8317, 0.667], ["O", 0.0015, 0.5156, 0.6407], ["O", 0.6785, 0.3315, 0.9638], ["O", 0.6589, 0.8571, 0.8901], ["O", 0.9927, 0.3328, 0.9202], ["O", 0.0947, 0.2903, 0.7726], ["Ti", 0.3267, 0.1707, 0.9256], ["Sn", 0.3324, 0.0309, 0.67], ["O", 0.1524, 0.679, 0.9175], ["Ti", 0.0774, 0.9166, 0.7236], ["O", 0.726, 0.8169, 0.7033], ["Ti", 0.5306, 0.3802, 0.6714], ["Ti", 0.0118, 0.1671, 0.94], ["O", 0.8194, 0.4791, 0.9164], ["O", 0.3315, 0.8613, 0.6874], ["O", 0.963, 0.8118, 0.6888], ["O", 0.5154, 0.4898, 0.6407], ["Ti", 0.2329, 0.4636, 0.8693], ["O", 0.1671, 0.8449, 0.6411], ["Ti", 0.7396, 0.0527, 0.8864], ["Sn", 0.4032, 0.2484, 0.7866], ["O", 0.8452, 0.4391, 0.8205], ["Ti", 0.6995, 0.1966, 0.6705], ["O", 0.33, 0.1685, 0.9653], ["Sn", 0.9094, 0.8075, 0.7849], ["Sn", 0.1675, 0.5162, 0.9379], ["O", 0.3895, 0.609, 0.8524], ["Ti", 0.1991, 0.4955, 0.7765], ["Ti", 0.0595, 0.1085, 0.8752], ["O", 0.8863, 0.7255, 0.7439], ["O", 0.464, 0.7459, 0.7075], ["O", 0.1583, 0.1765, 0.9137], ["O", 0.839, 0.6705, 0.6402], ["O", 0.4812, 0.9836, 0.9622], ["O", 0.8105, 0.171, 0.6409], ["O", 0.1141, 0.3571, 0.7036], ["O", 0.181, 0.2755, 0.8581], ["O", 0.1795, 0.8358, 0.9633], ["Ti", 0.577, 0.6746, 0.7849], ["O", 0.0051, 0.0305, 0.9648], ["O", 0.8459, 0.1776, 0.9638], ["O", 0.995, 0.689, 0.8618], ["O", 0.4847, 0.9157, 0.747], ["O", 0.4955, 0.313, 0.914], ["O", 0.8217, 0.0954, 0.7388], ["O", 0.113, 0.992, 0.8602], ["O", 0.9842, 0.9818, 0.6386], ["Ti", 0.0213, 0.5716, 0.8346], ["O", 0.8104, 0.6428, 0.963], ["O", 0.6223, 0.0239, 0.853], ["O", 0.3381, 0.1698, 0.6399], ["O", 0.3024, 0.0008, 0.9137], ["O", 0.6886, 0.8343, 0.961], ["O", 0.5225, 0.1971, 0.6849], ["O", 0.6743, 0.5145, 0.6947], ["O", 0.4922, 0.0, 0.6406], ["O", 0.8877, 0.0498, 0.9112], ["O", 0.0509, 0.6078, 0.6996], ["Sn", 0.4599, 0.8131, 0.8602], ["O", 0.3251, 0.6699, 0.9629], ["Ti", 0.7537, 0.0037, 0.8229], ["Ti", 0.3348, 0.8705, 0.9336], ["Ti", 0.8683, 0.9126, 0.672], ["O", 0.3798, 0.5519, 0.7886], ["O", 0.7207, 0.6576, 0.8017], ["O", 0.5845, 0.2456, 0.776], ["O", 0.5763, 0.5638, 0.7499], ["Sn", 0.7843, 0.3231, 0.7845], ["Sn", 0.977, 0.6805, 0.9045], ["O", 0.158, 0.3386, 0.9642], ["O", 0.6459, 0.017, 0.6891], ["O", 0.1578, 0.3093, 0.6428]]}, "definitions": "The barrier for holes is the channel's valence edge less the insulator's, and that for electrons is the insulator's conduction edge less the channel's. By our own rule, the glass's valence edge passes over one filled level for every 20 anions, which in oxides usually puts it 0.2 to 0.7 eV under the highest, and with nitrogen can put it further. Its conduction edge passes over up to as many empty levels that are spread over fewer than ten atoms.", "run_times": ["r²SCAN and HSE06 on the channel's crystal (8 atoms): 8 s on 16 vCPUs (Intel Xeon).", "melt, quench and vibrations of the glass with PET-MAD, 6 runs (108 atoms): 1,646 to 2,138 s each on 4 vCPUs (AMD EPYC).", "r²SCAN relaxation of the glass in the DFT code, 6 runs (108 atoms): 131 to 361 s each on 16 vCPUs (AMD EPYC).", "levels of the glass in the DFT code, once with HSE06 and twice with dielectric-dependent PBE0, 6 runs (108 atoms): 408 to 1,243 s each on 16 vCPUs (AMD EPYC, Intel Xeon).", "melt and quench of the insulator on the channel with PET-MAD, 10 runs (279 atoms): 674 to 2,128 s each on 16 vCPUs (AMD EPYC, Intel Xeon).", "r²SCAN relaxation of the stack in the DFT code, 10 runs (375 atoms): 202 to 1,259 s each on 16 vCPUs (AMD EPYC, Intel Xeon)."]}